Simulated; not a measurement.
{"formula": "SrAu2SnSe4", "space_group": "I222", "property": "electronic permittivity and Born charges", "method": {"name": "HSE06 perturbation theory, with the ions held, on the structure from r²SCAN+rVV10", "program": "dft", "known_error": "In our tests of HSE06 on 19 crystals without moments, the electronic permittivity was typically 2% from the measured one, and at worst 35% too low."}, "notes": ["The indices and the reflectance, at normal incidence, hold well below the gap and above the vibrations, and the polarisability is by Clausius and Mossotti's relation. A single permittivity is a mean over directions, and the single index and the reflectance follow from the mean electronic permittivity. The principal indices are listed lowest first, and the birefringence is their spread.", "Tensors have x along a and y in the plane of a and b, and a Born tensor is that of the atom at its site's listed position, with a row for each direction of the field.", "The structure's stability wasn't tested in HSE06.", "The values leave out spin–orbit coupling."], "caution": "Some of these results are doubtful; see the notes after them.", "structure": {"cell": {"a": 6.806, "b": 7.849, "c": 8.288}, "sites": [["Sr", "2a", 0, 0, 0], ["Au", "4h", 0.5, 0.3105, 0], ["Sn", "2d", 0, 0.5, 0], ["Se", "8k", 0.2136, 0.3077, 0.1776]], "relaxed_in": "r²SCAN+rVV10", "starting_structure": "a calculated one, made by putting other elements into a structure from the Materials Project or the Crystallography Open Database and relaxing it with the learned potential PET-OMat"}, "values": {"electronic_permittivity": 7.03, "refractive_index": 2.65, "principal_refractive_indices": [2.409, 2.669, 2.858], "birefringence": 0.449, "reflectance_below_the_gap": 0.205, "electronic_polarisability_Å3_per_formula_unit": 35.3, "electronic_permittivity_tensor": [[8.17, 0, 0], [0, 5.8, 0], [0, 0, 7.12]], "born_charges_e": [{"site": "Sr", "mean": 2.74, "tensor": [[2.23, 0, 0], [0, 3.24, 0], [0, 0, 2.74]]}, {"site": "Au", "mean": 0.49, "tensor": [[0.81, 0, -0.3], [0, 0.01, 0], [-0.35, 0, 0.65]]}, {"site": "Sn", "mean": 2.89, "tensor": [[3.61, 0, 0], [0, 2.9, 0], [0, 0, 2.16]]}, {"site": "Se", "mean": -1.65, "tensor": [[-1.86, 0.26, -0.52], [-0.15, -1.54, 0.02], [-0.19, 0.11, -1.55]]}]}, "ground_state": {"method": "r²SCAN+rVV10", "program": "dft", "energy_above_hull_meV_per_atom": 54, "magnetic_order": "none"}, "notes_on_the_results": {"notes": ["Where the gap without exact exchange is narrow or closed, as it is here, HSE06's electronic permittivity can be far off.", "The remaining notes are on the crystal's structure and ground state.", "At its size, the gap in r²SCAN+rVV10 is typically 20 to 40% too narrow, by our tests, and can be under half the real one."]}, "run_times": {"this_property": ["HSE06 single point (8 atoms, 45 k-points): 27 s on 16 vCPUs (AMD EPYC).", "HSE06 DFPT permittivity and Born charges with their ground state (8 atoms, 45 k-points, further k-points of its own for the field's response): 2.1 min on 32 vCPUs (AMD EPYC).", "Together these used 74 vCPU-minutes."]}}